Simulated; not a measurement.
{"subject": "Diffusion of one Cu adatom on two layers of pseudomorphic Cu on Mo(110)", "series": ["Adatoms on two layers of pseudomorphic Cu on Mo(110), in which the adatom changes", "Cu adatoms on Mo(110), with a pseudomorphic cap beneath them, in which the cap changes"], "substrate": "The cell has Cu₃₂Mo₄₈ and one adatom, in 10.89 × 10.89 Å at 109°, and is 24.4 Å high. It was cut from the bcc crystal (a = 3.143 Å in r²SCAN+rVV10), with close-packed rows along x, and its lowest 32 atoms are held. The added element's arrangement is a chosen model, begun on the sites that continue the metal's own stacking, and wasn't compared with others, such as mixed, clustered or misfitted ones. The clean slab was relaxed in each semilocal method, also from one random shake, after which it distorted by up to 0.65 Å in r²SCAN+rVV10 (which lowers the cell by 0.25 eV). Each method keeps its own lowest structure, and the others' began from r²SCAN+rVV10's. The lowest site's slab was also relaxed without its adatom. That found nothing lower in r²SCAN+rVV10, PBEsol and RPBE, though in r²SCAN+rVV10, PBEsol and RPBE the whole top layer has moved with the adatom on it, which may depend on the cell's size. No other reconstruction was tried, whatever the real face does.", "method": {"r²SCAN+rVV10": "Plane-wave PAW in the DFT code, with a cutoff of 450 eV (the middle of a smooth one), 3 × 3 k-points centred on Γ, Gaussian smearing of 0.15 eV extrapolated to zero, and a dipole correction. Sites and saddles were run without spin, unless a test of each found a lower magnetic state. Each site and saddle is converged to 0.03 eV/Å on DFT's own forces, and each saddle's DFT curvature along its path is negative or nearly zero, unless a doubt says otherwise. Forces had an SCF tolerance of 1e-6 eV an atom, which is looser than the default. Each energy had the default, and the program's search for lower electronic states.", "PBEsol": "Converged in the same way at its own lattice constant (-0.4%), with a cutoff of 420 eV. Its points began at r²SCAN+rVV10's, and it had no search of its own for other sites or paths.", "RPBE": "Converged in the same way at its own lattice constant (+1.0%), with a cutoff of 420 eV. r²SCAN+rVV10's points didn't give its barriers, so it had a search of its own, from those paths.", "search": "The learned potential PET-MAD-S v1.6.0 and then PET-OMAD-S v1.0.0, corrected to this case's 427 r²SCAN+rVV10 points, proposed the structures. From 11 unlike places it found 35 sites and traced 105 paths between sites. Exchange with the surface's atoms isn't covered. Every energy here is DFT's, but which sites a saddle joins, and the stability of each point in other directions, rest on that corrected potential.", "left_out": "The energies have no zero-point or thermal part, and no spin–orbit coupling. The cell is neutral, and the surface has no defects but those named."}, "known_errors": ["No measurement on a strained, capped, alloyed or partly covered metal was compared. Against 87 measured barriers on flat faces, mostly of metals, r²SCAN+rVV10's median error is 26% (0.08 eV), more often too high than too low, which misses our mark of 20%. Between cases that share an adatom or a substrate and differ by over 0.1 eV, it has the right order in 169 of 186 pairs, with a mean error of 47% of the mean difference. The measurements have errors too, and those of different laboratories sometimes differ severalfold. On the 67 that all three have, the median errors are 25% in r²SCAN+rVV10, 26% in PBEsol and 19% in RPBE.", "Against 26 measured adsorption energies of metal atoms, nearly all on metals, r²SCAN+rVV10's median error is 26% (0.53 eV; always guessing the measured median gives 15%), and it binds too strongly in 21. That misses our mark of 10%.", "A harder search from other starts, begun on another potential, was made for 24 random cases of this sort. It changed none of 31 barriers by over 0.03 eV, and 2 more had a value in only one of the searches. Rearranged structures are only met by chance, and it met one over 0.1 eV below the usual search's lowest in 1 of those cases. In one its lowest site was 1.6 eV (20%) higher.", "In 15 random cases on flat metals, two more layers with a finer k-mesh and more vacuum changed barriers by a mean of 0.01 eV (2% of their mean size) and at most 0.03 eV, and adsorption energies by a mean of 0.04 eV (1% or less of their mean size) and at most 0.14 eV. In 1 case the larger cell gave no barrier. In one more the two cells' lowest sites were unlike structures, 2.8 eV apart.", "In 11 random cases on flat metals, a wider cell changed barriers by a mean of 0.01 eV (3% of their mean size) and at most 0.07 eV, and adsorption energies by a mean of 0.04 eV (1% of their mean size) and at most 0.11 eV. In one more the two cells' lowest sites were unlike structures, 1.1 eV apart."], "meanings": "An adsorption energy is from the clean slab and the free atom, and is negative where the atom binds. A barrier for hopping is the highest saddle on the lowest route that was found from the adatom's lowest site to a copy of it, less that site's energy. A structure counts as rearranged, and not as a site, if an atom of the slab has left its place, or if the adatom lies over 2 Å below where it would touch the slab from above (by covalent radii). In an exchange the adatom takes a surface atom's place, and that atom becomes the adatom. Its barrier also counts from the lowest site.", "doubts": ["Some of these results are doubtful; see the notes after them."], "energies_eV": {"barrier for exchange with a surface atom": {"RPBE": 0.066}, "adsorption energy": {"r²SCAN+rVV10": -3.859, "PBEsol": -3.753, "RPBE": -2.486}}, "not_found": ["The barrier for hopping in the easiest direction isn't given in r²SCAN+rVV10 and PBEsol, as r²SCAN+rVV10's lowest route is at its top mostly a shift of the whole reconstructed layer, and not a move of the adatom. That route's top lies 0.22 and 0.21 eV above the site.", "The barrier for hopping in the easiest direction isn't given in RPBE, as RPBE's lowest route is at its top mostly a shift of the whole reconstructed layer, and not a move of the adatom. That route's top lies 0.16 eV above the site.", "The barrier for hopping in any other direction isn't given in r²SCAN+rVV10 and PBEsol, as r²SCAN+rVV10's lowest route is at its top mostly a shift of the whole reconstructed layer, and not a move of the adatom. That route's top lies 0.28 and 0.29 eV above the site.", "The barrier for hopping in any other direction isn't given in RPBE, as an earlier round of the search had converged a lower route, and which is right wasn't settled."], "agreement_between_methods": ["The adsorption energy spans 1.373 eV among these 3 methods, or 41% of their mean size.", "They agree on the sign of each energy that more than one of them gives."], "sites_and_saddles_in_r²SCAN+rVV10": {"lowest site": {"nearest_neighbours_A": "1 Cu at 2.34, 1 Cu at 2.35, 1 Cu at 2.40, 1 Cu at 2.45, 1 Cu at 2.58, 1 Cu at 2.59, 1 Cu at 2.60", "height_over_the_clean_slab's_outermost_atom_A": -0.08, "most_displaced_atom_of_the_slab": "Cu, by 1.35 Å, with its neighbours 1 Cu at 2.34, 1 Cu at 2.35, 2 Cu at 2.38, 1 Cu at 2.46, 1 Cu at 2.66, 1 Cu at 2.73 Å", "adatom's_Bader_charge_e": -0.06, "adatom's_Hirshfeld_moment_muB": 0.0, "change_in_the_work_function_eV": 0.1, "atoms_around_the_adatom_A": "Cu 0.00 0.00 0.00; Cu 1.59 -0.21 -1.71; Cu -1.45 1.84 0.26; Cu 0.87 -2.24 -0.06; Cu -1.55 0.63 -1.79; Cu 2.14 1.44 -0.07; Cu -0.82 -1.81 -1.66; Cu -2.53 -0.58 0.00; Cu 0.46 2.56 -1.55; Cu 3.23 -1.04 0.00; Cu -1.49 -3.45 0.00; Mo 0.40 -0.96 -3.82; Cu -0.45 3.95 0.26; Cu 2.55 -2.67 -1.67; Mo -0.48 1.63 -3.82; Cu -3.81 1.73 0.04"}, "saddle of the hop in the easiest direction, whose barrier isn't given": {"energy_over_the_lowest_site_eV": 0.217, "nearest_neighbours_A": "1 Cu at 2.31, 1 Cu at 2.33, 1 Cu at 2.37, 1 Cu at 2.40, 1 Cu at 2.51, 1 Cu at 2.54, 1 Cu at 2.71", "height_over_the_clean_slab's_outermost_atom_A": -0.15, "most_displaced_atom_of_the_slab": "Cu, by 1.47 Å, with its neighbours 1 Cu at 2.31, 1 Cu at 2.32, 1 Cu at 2.34, 1 Cu at 2.36, 2 Cu at 2.61 Å", "adatom's_Bader_charge_e": -0.1, "adatom's_Hirshfeld_moment_muB": 0.0, "change_in_the_work_function_eV": 0.09, "adatom's_rough_share_of_the_motion_along_the_path": 0.01, "atoms_around_the_adatom_A": "Cu 0.00 0.00 0.00; Cu -1.36 1.83 0.36; Cu 1.50 -0.44 -1.73; Cu 1.37 -1.92 0.26; Cu -1.84 0.09 -1.53; Cu -1.80 -1.74 0.14; Cu 2.35 0.94 0.02; Cu 0.53 2.28 -1.38; Cu -0.21 -2.62 -1.54; Cu -3.59 1.14 0.09; Mo -0.53 1.21 -3.63; Cu -2.29 2.65 -1.65; Mo 0.36 -1.35 -3.76; Cu -0.48 3.98 0.32; Cu 3.85 -1.46 0.14; Cu 2.59 -2.79 -1.59; Cu 2.00 3.67 0.16"}, "saddle of the hop in another direction, whose barrier isn't given": {"energy_over_the_lowest_site_eV": 0.284, "nearest_neighbours_A": "1 Cu at 2.33, 1 Cu at 2.35, 1 Cu at 2.38, 1 Cu at 2.40, 1 Cu at 2.45, 1 Cu at 2.52", "height_over_the_clean_slab's_outermost_atom_A": 0.12, "most_displaced_atom_of_the_slab": "Cu, by 1.33 Å, with its neighbours 1 Cu at 2.31, 1 Cu at 2.33, 1 Cu at 2.38, 1 Cu at 2.40, 1 Cu at 2.73 Å", "adatom's_Bader_charge_e": -0.11, "adatom's_Hirshfeld_moment_muB": 0.0, "change_in_the_work_function_eV": 0.1, "adatom's_rough_share_of_the_motion_along_the_path": 0.0, "atoms_around_the_adatom_A": "Cu 0.00 0.00 0.00; Cu 1.99 -1.20 0.22; Cu -2.31 -0.27 -0.31; Cu 0.57 2.31 -0.08; Cu -0.13 -1.48 -1.89; Cu -1.09 1.21 -1.83; Cu 1.70 0.71 -1.72; Cu -0.88 -3.01 -0.22; Cu -2.78 2.25 -0.27; Cu 2.61 -1.80 -1.92; Cu 3.05 2.14 -0.13; Cu -2.80 -2.01 -1.83; Cu 1.79 -3.57 -0.06; Mo 0.63 -0.25 -3.98; Cu 0.59 3.59 -2.01; Cu 4.15 -0.26 -0.12"}, "other site 1": {"energy_over_the_lowest_site_eV": 0.001, "nearest_neighbours_A": "1 Cu at 2.34, 1 Cu at 2.35, 2 Cu at 2.38, 1 Cu at 2.46, 1 Cu at 2.66, 1 Cu at 2.72", "height_over_the_clean_slab's_outermost_atom_A": 0.17, "most_displaced_atom_of_the_slab": "Cu, by 1.12 Å, with its neighbours 1 Cu at 2.34, 1 Cu at 2.35, 1 Cu at 2.40, 1 Cu at 2.45, 1 Cu at 2.58, 1 Cu at 2.59, 1 Cu at 2.60 Å", "adatom's_Bader_charge_e": -0.07, "adatom's_Hirshfeld_moment_muB": 0.0, "change_in_the_work_function_eV": 0.1, "atoms_around_the_adatom_A": "Cu 0.00 0.00 0.00; Cu -1.66 -1.64 0.01; Cu 2.22 -0.75 -0.25; Cu 1.11 0.48 -2.05; Cu -0.70 2.26 -0.21; Cu -1.62 0.40 -1.80; Cu 1.91 1.83 -0.25; Cu -0.05 -2.04 -1.80; Cu 1.56 -3.25 -0.32; Cu -3.24 1.61 -0.32; Cu 0.54 3.04 -2.07; Cu -3.87 -0.89 -0.26; Cu -0.98 -3.91 -0.21; Cu -2.77 -2.14 -2.04; Cu 2.94 -2.17 -1.96; Cu 3.64 0.62 -1.92; Mo 0.50 -0.84 -4.08"}}, "in_the_other_searches": {"RPBE": {"lowest site": {"nearest_neighbours_A": "1 Cu at 2.46, 2 Cu at 2.51, 1 Cu at 2.54, 1 Cu at 2.55, 1 Cu at 2.66, 1 Cu at 2.83", "size_of_the_adatom's_moment_muB": 0.0}, "saddle of the easiest hop": {"nearest_neighbours_A": "1 Cu at 2.38, 1 Cu at 2.39, 1 Cu at 2.45, 1 Cu at 2.46, 1 Cu at 2.59, 1 Cu at 2.71, 1 Cu at 2.84", "size_of_the_adatom's_moment_muB": 0.0}}}, "clean_surface": {"work_function_eV": {"r²SCAN+rVV10": 4.33, "PBEsol": 4.4, "RPBE": 4.11}, "top_layer's_d_band_centre_from_the_Fermi_level_eV": {"r²SCAN+rVV10": {"Cu": -2.27}}}, "free_atom": {"moment_muB": {"r²SCAN+rVV10": 1.0, "PBEsol": 1.0, "RPBE": 1.0}}, "notes_on_the_results": {"doubts": ["The search in r²SCAN+rVV10 ended with a site or path that DFT hadn't converged and that might change a barrier.", "In RPBE a path between sites that is lower than the hop leads down into a rearranged structure, on the corrected potential. It wasn't counted as a hop, so the atom may well sink or react before it hops, and no rates are given.", "At the lowest site one of the slab's atoms has moved by 1.3 Å, so the adatom is partly embedded or the surface has buckled under it.", "At the saddle of the hop in another direction an atom far from the adatom has moved by 0.4 Å, so its energy probably depends on the cell's size."]}, "run_times": ["r²SCAN+rVV10 relaxation of a bulk metal in the DFT code (1 atoms): 9 s on 8 vCPUs (AMD EPYC).", "r²SCAN+rVV10 relaxation of a clean slab (80 atoms): 621 s on 16 vCPUs (AMD EPYC).", "search for sites and paths on the learned potential PET-MAD-S v1.6.0 (81 atoms): 3,052 s on 8 vCPUs (Intel Xeon).", "r²SCAN+rVV10 single points that steer the search in the DFT code, 54 runs (81 atoms): 52 to 1,254 s each on 16 vCPUs (AMD EPYC, AMD EPYC 9755, AMD EPYC 9R45, Intel Xeon, Intel Xeon 6975P-C, Intel Xeon Platinum 8488C).", "search for sites and paths on the learned potential PET-OMAD-S v1.0.0, corrected to the DFT points so far, 45 runs (81 atoms): 1,379 to 8,220 s each on 16 vCPUs (AMD EPYC, Intel Xeon).", "r²SCAN+rVV10 points that settle a minimum, and its search for lower states, in the DFT code, 18 runs (81 atoms): 490 to 1,784 s each on 16 vCPUs (AMD EPYC, AMD EPYC 9755, Intel Xeon, Intel Xeon 6975P-C).", "r²SCAN+rVV10 points that settle a saddle, and its search for lower states, in the DFT code, 45 runs (81 atoms): 333 to 2,230 s each on 16 vCPUs (AMD EPYC, AMD EPYC 9755, Intel Xeon, Intel Xeon 6975P-C, Intel Xeon Platinum 8488C).", "r²SCAN+rVV10 single point of a clean slab, with the search for lower states, in the DFT code (80 atoms): 776 s on 16 vCPUs (AMD EPYC).", "r²SCAN+rVV10 states of a free atom in the DFT code (1 atoms): 31 s on 8 vCPUs (AMD EPYC).", "PBEsol relaxation of a bulk metal in the DFT code (1 atoms): 7 s on 8 vCPUs (AMD EPYC).", "PBEsol relaxation of a clean slab, 2 runs (80 atoms): 61 to 275 s each on 16 vCPUs (AMD EPYC).", "PBEsol single point of a clean slab, with the search for lower states, in the DFT code (80 atoms): 536 s on 16 vCPUs (AMD EPYC).", "PBEsol states of a free atom in the DFT code (1 atoms): 11 s on 8 vCPUs (AMD EPYC).", "PBEsol points that settle a minimum, and its search for lower states, in the DFT code, 2 runs (81 atoms): 536 to 1,588 s each on 16 vCPUs (Intel Xeon 6975P-C, Intel Xeon Platinum 8488C).", "PBEsol points that settle a saddle, and its search for lower states, in the DFT code, 7 runs (81 atoms): 548 to 655 s each on 16 vCPUs (AMD EPYC 9755, Intel Xeon 6975P-C).", "RPBE relaxation of a bulk metal in the DFT code (1 atoms): 7 s on 8 vCPUs (AMD EPYC).", "RPBE relaxation of a clean slab, 2 runs (80 atoms): 58 to 340 s each on 16 vCPUs (AMD EPYC).", "RPBE single point of a clean slab, with the search for lower states, in the DFT code (80 atoms): 577 s on 16 vCPUs (AMD EPYC).", "RPBE states of a free atom in the DFT code (1 atoms): 11 s on 8 vCPUs (AMD EPYC).", "RPBE points that settle a minimum, and its search for lower states, in the DFT code, 8 runs (81 atoms): 570 to 1,075 s each on 16 vCPUs (AMD EPYC 9755, Intel Xeon 6975P-C, Intel Xeon Platinum 8488C).", "RPBE points that settle a saddle, and its search for lower states, in the DFT code, 18 runs (81 atoms): 257 to 945 s each on 16 vCPUs (AMD EPYC 9755, Intel Xeon 6975P-C, Intel Xeon Platinum 8488C).", "RPBE single points that steer the search in the DFT code, 16 runs (81 atoms): 76 to 606 s each on 16 vCPUs (AMD EPYC 9755, Intel Xeon 6975P-C, Intel Xeon Platinum 8259CL, Intel Xeon Platinum 8375C).", "RPBE single points that steer the search in the DFT code, 24 runs (81 atoms): 10 to 28 s each on one H100.", "RPBE points that settle a minimum, and its search for lower states, in the DFT code, 23 runs (81 atoms): 32 to 67 s each on one H100.", "RPBE points that settle a saddle, and its search for lower states, in the DFT code, 25 runs (81 atoms): 30 to 88 s each on one H100.", "r²SCAN+rVV10 points that settle a minimum, and its search for lower states, in the DFT code (81 atoms): 50 s on one H100.", "PBEsol points that settle a minimum, and its search for lower states, in the DFT code (81 atoms): 38 s on one H100.", "r²SCAN+rVV10 relaxation of a clean slab (80 atoms): 19 s on one H100.", "r²SCAN+rVV10 single point of a clean slab, with the search for lower states, in the DFT code (80 atoms): 33 s on one H100.", "PBEsol relaxation of a clean slab (80 atoms): 14 s on one H100.", "PBEsol single point of a clean slab, with the search for lower states, in the DFT code (80 atoms): 24 s on one H100.", "RPBE relaxation of a clean slab (80 atoms): 15 s on one H100.", "RPBE single point of a clean slab, with the search for lower states, in the DFT code (80 atoms): 23 s on one H100."]}